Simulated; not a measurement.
{"formula": "Cu6PS5Br", "space_group": "R3c", "property": "effective masses", "method": {"name": "r²SCAN without spin–orbit coupling or phonons, as the bare bands' conductivity masses, averaged over each edge's carriers at 300 K", "program": "The DFT code and BoltzTraP2 26.3.1"}, "notes": ["A carrier's mass is the harmonic mean over directions.", "The distance to the next band is the least at one k-point, among the states within 0.1 eV of the edge.", "Spin–orbit coupling splits a degenerate valence top, and can make the holes' density-of-states mass lighter.", "The remaining notes are on the crystal's structure and ground state.", "A measured crystal that otherwise matches it is reported with a distortion to a lower symmetry, which the calculated one lacks.", "r²SCAN binds monovalent Cu in halides too weakly against divalent Cu and the metal, by 0.3 to 0.5 eV for each Cu atom in our tests against measurement. So it makes the real CuCl, CuBr and CuI unstable, and halides with less Cu too stable.", "r²SCAN puts Cu's and Ag's filled d levels too high, so such a compound's gap is typically 0.6 to 1.1 eV too narrow, and can close."], "caution": "Some of these results are doubtful; see the notes after them.", "values": {"electron_mass_mₑ": 0.59, "electron_masses_by_direction_mₑ": {"in the ab plane": 0.69, "along c": 0.46}, "electron_density_of_states_mass_mₑ": 0.56, "effective_density_of_conduction_states_at_300_K_per_cm3": 1e+19, "conduction_bottom_at": "Γ", "distance_to_the_next_conduction_band_eV": 0.57, "hole_mass_mₑ": 1.1, "hole_masses_by_direction_mₑ": {"in the ab plane": 0.85, "along c": 3.1}, "hole_density_of_states_mass_mₑ": 2.0, "effective_density_of_valence_states_at_300_K_per_cm3": 7.3e+19, "valence_top_at": "Γ", "distance_to_the_next_valence_band_eV": 0.0}, "structure": {"cell": {"a": 6.803, "c": 33.612}, "sites": [["Cu", "18b", 0.0166, 0.3955, 0], ["Cu", "18b", 0.1651, 0.3654, 0.0743], ["P", "6a", 0, 0, 0.2458], ["S", "6a", 0, 0, 0.1843], ["S", "6a", 0, 0, 0.3666], ["S", "18b", 0.0054, 0.4864, 0.9337], ["Br", "6a", 0, 0, 0.4956]], "relaxed_in": "r²SCAN", "starting_structure": "a measured one from the Crystallography Open Database"}, "ground_state": {"method": "r²SCAN", "program": "dft", "energy_above_hull_meV_per_atom": 13, "magnetic_order": "none"}, "notes_on_the_results": {"notes": ["Two bands meet at the valence top.", "The gap of these bands, 1.09 eV, is well under HSE06's with spin–orbit coupling, 1.95, so their edges may be other states than the real ones, or have other shapes.", "The remaining notes are on the crystal's structure and ground state.", "The crystal's relaxation began in space group Cc with 26 atoms in the primitive cell, and ended within 0.03 Å of the higher symmetry of space group R3c."], "on_the_method": {"known_error": "These bands' gap is far from HSE06's, which our tests don't cover, and a light band's mass can then be off by a factor of two or more."}}, "run_times": {"this_property": ["r²SCAN single point with band energies, 6 runs (26 atoms, 24 k-points): from 36 s (bands at 34 k-points) to 5.3 min (bands at 258 k-points) on 16 vCPUs, summing to 15 min.", "BoltzTraP2, band interpolation and Boltzmann transport (26 atoms, 8 bands, 616 irreducible k-points): 12 s on 4 vCPUs (Intel Xeon).", "Together these used 3.9 vCPU-hours."]}}